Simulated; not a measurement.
{"formula": "CsLa2CuSeS3", "space_group": "Cmcm", "property": "orbital make-up of the electronic states", "method": {"name": "r²SCAN+rVV10, with Löwdin's projections of the states", "program": "our DFT code", "known_error": "In our tests on 61 crystals, our DFT code and VASP agreed within 0.05 eV on a centre and 1 point on a share nine times in ten, but another choice of orbitals often changes a share by 10 to 60% of itself, and typically moves a centre by 0.1 eV, or by 0.3 for an early metal's d and 0.7 for a metal's p."}, "notes": ["Our DFT code projects the states on free atoms' orbitals, made orthogonal by Löwdin's method, and our own script averages over energy, so counts and shares are approximate.", "A shell's centre is the mean energy of the middle 80% of its filled states, over all its element's atoms, and its marks are the means around their 10% and 90% points. Its count includes its share of the bonds, so a formally empty shell has one too.", "Energies are from the valence-band top, and states are counted down to −12 eV, or −17 for Cs 5p, La 5d, Se 4p and S 3p. A shell may have gaps between its marks, so its centre is a mean and needn't be a level. Weight in a distant band can pull a mark far out, and the centre too.", "The shares of the highest filled and the lowest empty state are means over any states that are degenerate with them. Those within 0.3 eV can differ, since a flatter band nearby can outweigh that state.", "The rest of the states lies in shells that aren't named, such as most elements' outer s, or in no orbital, as between the atoms. Most metals' empty p shells aren't projected on, so their neighbours' counts and shares take in part of that weight.", "The empty d shell of Cs isn't projected on, so the other atoms' shares take in part of that weight.", "The d shell of La is wide enough to take in part of the neighbours' states, so its weight in the filled states can be too high.", "The f shell of La is empty in the free atom, so its count is mixed in from other states, and its weight in the filled states depends much on the projection.", "r²SCAN puts the empty f levels of La too low, so their share of the lowest empty states can be too high.", "These states are calculated without spin–orbit coupling, which would split Cs 5p and Se 4p.", "The remaining notes are on the crystal's structure and ground state.", "r²SCAN+rVV10 puts Cu's and Ag's filled d levels too high, so such a compound's gap is typically 0.6 to 1.1 eV too narrow, and can close."], "structure": {"cell": {"a": 4.207, "b": 14.701, "c": 14.278}, "sites": [["Cs", "4c", 0, 0.1112, 0.25], ["La", "8f", 0, 0.366, 0.0552], ["Cu", "4c", 0, 0.8307, 0.25], ["Se", "4c", 0, 0.4236, 0.25], ["S", "4a", 0, 0, 0], ["S", "8f", 0, 0.254, 0.6115]], "relaxed_in": "r²SCAN+rVV10", "starting_structure": "a calculated one from the Open Quantum Materials Database"}, "values": {"filled_shells": {"Cs 5p": {"electrons_per_atom": 6.0, "centre_eV": -8.12, "lower_mark_eV": -8.4, "upper_mark_eV": -7.5}, "La 5d": {"electrons_per_atom": 1.8, "centre_eV": null, "lower_mark_eV": null, "upper_mark_eV": -1.3}, "La 4f": {"electrons_per_atom": 0.2, "centre_eV": -1.71, "lower_mark_eV": -3.4, "upper_mark_eV": -0.3}, "Cu 3d": {"electrons_per_atom": 9.7, "centre_eV": -1.56, "lower_mark_eV": -3.1, "upper_mark_eV": -0.4}, "Se 4p": {"electrons_per_atom": 4.8, "centre_eV": -2.3, "lower_mark_eV": -4.0, "upper_mark_eV": -0.4}, "S 3p": {"electrons_per_atom": 4.8, "centre_eV": -2.62, "lower_mark_eV": -3.9, "upper_mark_eV": -1.3}}, "shares_within_0.3_eV_of_the_valence_band_top_percent": {"Cu 3d": 45, "Se 4p": 30, "S 3p": 15, "La 5d": 3, "La 4f": 3, "the rest": 4}, "shares_within_0.3_eV_of_the_conduction_band_bottom_percent": {"La 5d": 75, "La 4f": 8, "S 3p": 8, "Cu 3d": 1, "the rest": 8}, "shares_of_the_highest_filled_state_percent": {"Cu 3d": 44, "Se 4p": 38, "S 3p": 10, "La 4f": 4, "La 5d": 2, "the rest": 2}, "shares_of_the_lowest_empty_state_percent": {"La 5d": 75, "S 3p": 7, "La 4f": 4, "Cu 3d": 2, "Se 4p": 1, "the rest": 10}}, "ground_state": {"method": "r²SCAN+rVV10", "program": "our DFT code", "energy_above_hull_meV_per_atom": 6, "magnetic_order": "none"}, "notes_on_the_results": {"notes": ["Part of La 5d lies far down, among the s bands, which pull its lower mark down to −12.1 eV, and can pull its centre too, which comes out at −3.74 eV, so neither is given as a value.", "The highest energy at which Cs 5p holds most of the states is −7.78 eV, and the next band begins 3.10 eV above that."]}, "run_times": {"this_property": ["Our DFT code, r²SCAN+rVV10 single point with density of states (16 atoms, 108 k-points, 784-point k-mesh for the density of states): 2.1 min on 16 vCPUs (Intel Xeon)."]}}